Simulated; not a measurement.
{"formula": "Zr5ZnSn3", "space_group": "P6_3/mcm", "property": "orbital make-up of the electronic states", "method": {"name": "r²SCAN, with Löwdin's projections of the states", "program": "our DFT code", "known_error": "In our tests on 61 crystals, our DFT code and VASP agreed within 0.05 eV on a centre and 1 point on a share nine times in ten, but another choice of orbitals often changes a share by 10 to 60% of itself, and typically moves a centre by 0.1 eV, or by 0.3 for an early metal's d and 0.7 for a metal's p."}, "notes": ["Our DFT code projects the states on free atoms' orbitals, made orthogonal by Löwdin's method, and our own script averages over energy, so counts and shares are approximate.", "A shell's centre is the mean energy of the middle 80% of its filled states, over all its element's atoms, and its marks are the means around their 10% and 90% points. Its count includes its share of the bonds, so a formally empty shell has one too.", "In our tests against measurement (in arXiv:1505.05245 and arXiv:2007.11150), r²SCAN put the d states of Zn and Cd 1.6 to 3.2 eV too high.", "Energies are from the Fermi level, and states are counted down to −17 eV. A shell may have gaps between its marks, so its centre is a mean and needn't be a level. Weight in a distant band can pull a mark far out, and the centre too.", "Densities of states are of both spins, and are converged to about 5%, except beside narrow peaks and in dips. Those at the Fermi level are averaged over about 0.1 eV, so beside a steep edge they take in its tail.", "The rest of the states lies in shells that aren't named, such as most elements' outer s, or in no orbital, as between the atoms. Most metals' empty p shells aren't projected on, so their neighbours' counts and shares take in part of that weight.", "These states are calculated without spin–orbit coupling, which would split Sn 5p."], "structure": {"cell": {"a": 8.674, "c": 5.889}, "sites": [["Zr", "4d", "1/3", "2/3", 0], ["Zr", "6g", 0.2663, 0, 0.25], ["Zn", "2b", 0, 0, 0], ["Sn", "6g", 0.6148, 0, 0.25]], "relaxed_in": "r²SCAN", "starting_structure": "a calculated one from the Materials Project"}, "values": {"filled_shells": {"Zr 4d": {"electrons_per_atom": 3.2, "centre_eV": -1.59, "lower_mark_eV": -5.0, "upper_mark_eV": -0.3}, "Zn 3d": {"electrons_per_atom": 9.9, "centre_eV": -7.26, "lower_mark_eV": -7.5, "upper_mark_eV": -7.1}, "Sn 5s": {"electrons_per_atom": 1.3, "centre_eV": -7.73, "lower_mark_eV": -8.8, "upper_mark_eV": -5.2}, "Sn 5p": {"electrons_per_atom": 3.0, "centre_eV": -2.53, "lower_mark_eV": -4.6, "upper_mark_eV": -1.1}}, "states_at_the_fermi_level_per_eV_per_atom": 0.67, "mean_states_per_eV_per_atom_in_ranges_from_the_fermi_level": {"−1.5 to 0 eV": 0.86, "−0.3 to 0 eV": 0.79, "0 to 0.3 eV": 0.6, "0 to 1.5 eV": 0.46}, "shares_at_the_fermi_level_percent": {"Zr 4d": 85, "Sn 5p": 6, "Sn 5s": 1, "the rest": 9}, "states_at_the_fermi_level_per_eV_per_atom_of_its_element": {"Zr 4d": 1.02, "Zn 3d": 0.016, "Sn 5s": 0.011, "Sn 5p": 0.12}}, "ground_state": {"method": "r²SCAN", "program": "our DFT code", "energy_above_hull_meV_per_atom": 0, "magnetic_order": "none"}, "notes_on_the_results": {"notes": ["Within 1.5 eV of the Fermi level the density of states, per eV and atom and averaged over about 0.1 eV, is highest (1.05) at −1.40 eV. It stays above half of that from −2.88 to +0.33 eV, which reaches beyond those 1.5 eV. Within 1.5 eV of the Fermi level it is lowest (0.33) at +0.65 eV."]}, "run_times": {"this_property": ["Our DFT code, r²SCAN single point with density of states (18 atoms, 150 k-points, 891-point k-mesh for the density of states): 29 s on 16 vCPUs (AMD EPYC)."]}}